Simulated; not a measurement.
{"material": "amorphous SiO₂/largely crystalline HfO₂ with an oxide layer of 50% La and 50% Nb", "family": "dipole layers between amorphous silica and largely crystalline hafnia", "design": {"dopant": "La", "codopant": "Nb", "share": 50}, "added_cations_1e14_per_cm2": {"La": 3.63, "Nb": 3.63}, "method": "Learned potentials made this structure. NEP89 quenched the two films, and PET-MAD relaxed them, and then, with every mass set to 25 u, melted the middle of the stack at 5000 K, held it at 3200 K for 4.5 ps, cooled it to 1400 K in 9 ps and then to 100 K, and relaxed it. r²SCAN at 500 eV (PAW, Γ point, dipole correction) then relaxed it for up to 12 steps, towards 0.12 eV/Å. Atoms tagged 0 stayed where the potentials put them, and those tagged 2 moved as one body. The undoped stacks' and crystalline oxides' values were calculated beforehand in the DFT code, with the same PAW files. A threshold shift is the vacuum step of a blank, which is the same stack with a layer of HfO₂, less this stack's.", "check_against_measurements": "This method missed its check: for six elements, differences between mean shifts were 0.32 V off, where 0.25 was allowed and predicting no change gives 0.44. That supports a large change's direction, and not its size. The other quantities are unchecked. No measured shift was compared for Nb.", "limits": "There is no silicon channel, gate metal or fixed charge, and the layer was put at the interface by hand. The potentials have no explicit long-range electrostatics. PET-MAD's energies favour large dipoles more than r²SCAN's do, so it probably exaggerates differences between layers. The slab's free faces can set its gap. The melt's height is fixed by an assumed volume for each oxide, which the added thickness mostly repeats.", "note": "This is one small glass. Its step scatters from glass to glass by 0.6 to 1.2 V, depending on the layer, so only the mean of many is a prediction. A state's shares are as the DFT code divides it among the atoms, and another division would give other shares.", "zero_of_the_shifts": "The blank only adds HfO₂ to HfO₂, which should shift nothing, yet its vacuum step lies 0.26 ± 0.05 V from that of the stack with no layer, for an unknown cause. So the zero of these shifts is unsure by about that much, and those from the blank were mostly more negative than the measured ones.", "threshold_shift_of_all_cells_V": {"mean": -0.347, "standard_error": 0.067, "cells": 127, "mean_from_the_stack_with_no_layer": -0.077}, "r2SCAN": {"vacuum_step_hafnia_less_silica_eV": 0.634, "slab_gap_eV": 3.149, "highest_filled_state_shares": {"Si": 0.0, "O": 0.95, "Hf": 0.05, "La": 0.0, "Nb": 0.0}, "lowest_empty_state_shares": {"Si": 0.01, "O": 0.33, "Hf": 0.07, "La": 0.04, "Nb": 0.55}, "threshold_shift_V": -1.03, "largest_force_left_eV_per_angstrom": 0.116, "dopants": {"La": {"effective_coordination_number": 6.43, "oxygen_bond_angstrom": 2.493, "share_of_its_oxygens_on_Si": 0.3, "share_of_its_oxygens_on_Hf": 0.65}, "Nb": {"effective_coordination_number": 4.77, "oxygen_bond_angstrom": 1.921, "share_of_its_oxygens_on_Si": 0.37, "share_of_its_oxygens_on_Hf": 0.47}}, "Si_O_Si_bridges": 43, "oxygens_on_one_Si": 10, "O_O_bonds": 0}, "structure_from_the_learned_potentials": {"cell_angstrom": [10.5, 10.5, 31.0], "elements": "Si O O Si Si Si Si O O Si Si O Si O O O O O O Si O O Si O O O O Si O Si O Si O O O O O O Si O O O Si O Si O Si Si O Si O Si Si O O Si O O O O O O O Si O Si O O O O O O O O O O Hf O O O O O O Hf Hf O Hf Hf Hf Hf O Hf O O Hf Hf Hf O O O O O O Hf Hf O O O O O O O Hf O O Hf O O O O O Hf O Hf O O O O O O O Hf O Hf O Hf Hf O O O Hf O Hf Hf La O O Nb O La Nb O O La O O O O O O Nb O O O O Nb O La", "tags": "111001111100101010001101100110101000101010111000011100101001101101110101111211211211111112111211211121221121112122111221211122121221121121112211111111111111111111111111", "positions_angstrom": [[9.305, 0.79, 13.616], [4.312, 4.434, 10.78], [2.209, 1.33, 12.981], [3.596, 3.694, 6.797], [5.059, 10.08, 8.617], [7.664, 4.833, 12.157], [2.718, 6.662, 12.184], [8.731, 0.053, 12.287], [9.927, 2.205, 13.203], [3.241, 8.937, 16.053], [6.963, 6.134, 8.385], [6.933, 4.547, 8.675], [9.608, 9.649, 11.213], [4.485, 0.013, 5.407], [6.178, 4.549, 12.643], [4.47, 0.942, 7.921], [3.591, 10.347, 16.806], [0.477, 1.61, 8.064], [4.698, 9.013, 7.47], [1.615, 8.083, 7.256], [3.743, 5.609, 12.94], [10.285, 5.826, 9.528], [4.222, 6.594, 6.75], [0.27, 4.217, 11.635], [7.981, 3.855, 10.886], [10.227, 4.294, 7.406], [6.672, 10.283, 8.784], [4.598, 9.203, 11.516], [4.285, 2.836, 12.854], [5.058, 1.201, 6.404], [8.749, 4.484, 13.294], [3.952, 9.093, 6.006], [8.535, 8.57, 10.667], [4.401, 7.62, 5.47], [2.312, 8.982, 6.047], [0.42, 6.954, 7.184], [1.598, 7.062, 13.257], [8.428, 6.353, 7.682], [4.314, 3.132, 9.808], [5.656, 6.439, 7.493], [0.265, 8.958, 12.088], [4.059, 3.789, 8.345], [3.542, 1.54, 12.154], [3.424, 1.96, 10.553], [7.223, 3.26, 9.575], [4.502, 2.638, 5.953], [7.608, 0.792, 7.885], [0.862, 3.185, 7.881], [8.03, 2.126, 8.756], [7.274, 7.672, 11.021], [2.189, 9.407, 14.911], [0.896, 4.952, 10.346], [9.959, 5.845, 7.923], [2.048, 3.235, 6.781], [7.095, 7.102, 15.862], [10.395, 0.1, 8.318], [6.679, 7.062, 9.674], [1.39, 3.783, 9.308], [3.802, 5.15, 6.149], [4.413, 9.576, 9.972], [4.442, 0.116, 12.315], [8.996, 0.065, 7.456], [0.757, 4.12, 14.245], [4.615, 4.344, 12.371], [0.916, 9.347, 8.057], [10.212, 3.792, 13.084], [5.826, 2.532, 9.927], [10.072, 0.004, 9.925], [6.688, 1.162, 6.569], [2.043, 5.983, 10.871], [2.917, 7.122, 7.665], [6.143, 10.332, 16.412], [3.612, 9.92, 21.651], [3.42, 7.311, 19.716], [6.816, 1.977, 20.954], [6.777, 0.27, 25.593], [7.098, 10.285, 20.693], [2.676, 5.356, 15.616], [8.707, 6.047, 23.953], [9.823, 2.298, 20.308], [8.568, 5.432, 20.758], [9.971, 4.006, 23.212], [4.093, 2.237, 15.7], [8.015, 2.674, 19.425], [9.135, 7.269, 19.784], [4.528, 4.557, 20.834], [1.7, 7.48, 18.849], [6.557, 5.366, 20.824], [0.266, 2.39, 22.182], [5.304, 5.847, 24.462], [9.191, 8.185, 14.356], [5.595, 2.274, 22.654], [6.566, 4.118, 19.121], [3.617, 9.438, 24.421], [0.148, 0.077, 19.214], [10.363, 5.974, 22.523], [7.643, 7.625, 23.247], [3.888, 2.058, 21.467], [7.836, 0.78, 18.849], [1.49, 0.835, 21.378], [6.689, 4.848, 25.437], [6.75, 2.302, 16.952], [0.409, 7.548, 23.717], [5.537, 9.889, 24.402], [4.614, 8.233, 20.971], [9.15, 7.687, 21.854], [7.451, 2.713, 23.503], [6.423, 5.95, 22.717], [10.286, 8.429, 18.39], [3.955, 7.248, 22.486], [2.029, 2.51, 23.338], [10.104, 0.701, 17.369], [2.781, 0.582, 23.165], [6.102, 7.918, 24.573], [0.973, 3.342, 16.762], [8.206, 0.666, 16.789], [5.46, 5.0, 15.061], [6.422, 0.302, 22.786], [4.663, 4.134, 23.44], [5.971, 6.904, 19.915], [3.55, 6.578, 24.965], [2.936, 4.116, 22.293], [2.52, 4.361, 18.735], [9.301, 7.468, 16.501], [8.585, 9.304, 23.864], [9.929, 0.838, 23.308], [8.27, 6.561, 18.075], [8.941, 2.434, 25.542], [2.857, 7.79, 17.106], [1.877, 5.673, 22.93], [4.497, 1.324, 23.989], [0.721, 3.463, 18.933], [6.508, 8.608, 21.822], [8.219, 0.963, 24.423], [5.293, 9.971, 19.709], [10.195, 9.382, 22.677], [8.343, 4.09, 24.638], [0.677, 5.887, 17.799], [1.31, 3.784, 20.999], [9.484, 10.099, 20.856], [2.5, 7.706, 23.72], [1.495, 9.637, 23.469], [3.168, 0.699, 20.056], [4.378, 4.127, 18.91], [1.777, 1.494, 15.172], [7.774, 8.753, 19.522], [4.368, 2.037, 18.632], [4.315, 6.114, 15.801], [8.288, 9.205, 16.652], [7.388, 4.723, 16.665], [0.562, 8.504, 14.028], [4.529, 8.11, 15.32], [6.12, 8.571, 11.838], [6.942, 8.889, 14.484], [1.907, 9.584, 19.32], [1.588, 1.64, 18.95], [0.554, 6.8, 20.487], [0.642, 7.381, 15.622], [3.563, 8.023, 11.858], [7.747, 6.449, 11.962], [0.776, 5.054, 16.066], [9.421, 5.457, 15.793], [0.03, 10.487, 14.326], [9.223, 3.632, 18.157], [8.114, 0.837, 14.709], [5.016, 1.33, 16.916], [4.936, 5.64, 17.54], [6.258, 8.2, 17.943]]}, "structure_after_r2SCAN": {"cell_angstrom": [10.5, 10.5, 31.0], "elements": "Si O O Si Si Si Si O O Si Si O Si O O O O O O Si O O Si O O O O Si O Si O Si O O O O O O Si O O O Si O Si O Si Si O Si O Si Si O O Si O O O O O O O Si O Si O O O O O O O O O O Hf O O O O O O Hf Hf O Hf Hf Hf Hf O Hf O O Hf Hf Hf O O O O O O Hf Hf O O O O O O O Hf O O Hf O O O O O Hf O Hf O O O O O O O Hf O Hf O Hf Hf O O O Hf O Hf Hf La O O Nb O La Nb O O La O O O O O O Nb O O O O Nb O La", "tags": "111001111100101010001101100110101000101010111000011100101001101101110101111211211211111112111211211121221121112122111221211122121221121121112211111111111111111111111111", "positions_angstrom": [[9.29, 0.824, 13.608], [4.324, 4.451, 10.766], [2.243, 1.404, 13.034], [3.596, 3.694, 6.797], [5.059, 10.08, 8.617], [7.67, 4.866, 12.138], [2.697, 6.672, 12.182], [8.737, 0.122, 12.252], [9.934, 2.244, 13.245], [3.204, 8.967, 16.022], [6.963, 6.134, 8.385], [6.933, 4.547, 8.675], [9.604, 9.686, 11.208], [4.485, 0.013, 5.407], [6.177, 4.646, 12.627], [4.47, 0.942, 7.921], [3.533, 10.39, 16.758], [0.477, 1.61, 8.064], [4.698, 9.013, 7.47], [1.615, 8.083, 7.256], [3.713, 5.609, 12.931], [10.282, 5.824, 9.525], [4.222, 6.594, 6.75], [0.276, 4.211, 11.631], [7.971, 3.855, 10.888], [10.227, 4.294, 7.406], [6.672, 10.283, 8.784], [4.59, 9.206, 11.514], [4.374, 2.841, 12.827], [5.058, 1.201, 6.404], [8.747, 4.518, 13.275], [3.952, 9.093, 6.006], [8.527, 8.619, 10.65], [4.401, 7.62, 5.47], [2.312, 8.982, 6.047], [0.42, 6.954, 7.184], [1.563, 7.074, 13.236], [8.428, 6.353, 7.682], [4.312, 3.138, 9.817], [5.656, 6.439, 7.493], [0.263, 8.992, 12.069], [4.059, 3.789, 8.345], [3.56, 1.563, 12.176], [3.42, 1.975, 10.568], [7.219, 3.259, 9.578], [4.502, 2.638, 5.953], [7.608, 0.792, 7.885], [0.862, 3.185, 7.881], [8.03, 2.126, 8.756], [7.283, 7.7, 11.0], [2.153, 9.409, 14.87], [0.896, 4.953, 10.348], [9.959, 5.845, 7.923], [2.048, 3.235, 6.781], [7.051, 7.151, 15.85], [10.395, 0.1, 8.318], [6.686, 7.089, 9.651], [1.39, 3.783, 9.308], [3.802, 5.15, 6.149], [4.406, 9.575, 9.966], [4.435, 0.116, 12.313], [8.996, 0.065, 7.456], [0.739, 4.193, 14.25], [4.624, 4.371, 12.362], [0.916, 9.347, 8.057], [10.21, 3.828, 13.092], [5.822, 2.53, 9.919], [10.086, 0.027, 9.917], [6.688, 1.162, 6.569], [2.04, 5.99, 10.857], [2.917, 7.122, 7.665], [6.09, 10.37, 16.397], [3.546, 9.953, 21.624], [3.39, 7.379, 19.666], [6.752, 2.009, 20.948], [6.704, 0.292, 25.58], [7.027, 10.316, 20.685], [2.643, 5.402, 15.628], [8.634, 6.069, 23.94], [9.769, 2.322, 20.301], [8.517, 5.466, 20.731], [9.898, 4.028, 23.198], [4.028, 2.295, 15.697], [7.967, 2.704, 19.439], [9.087, 7.331, 19.774], [4.464, 4.577, 20.817], [1.656, 7.545, 18.845], [6.499, 5.378, 20.821], [0.198, 2.41, 22.187], [5.232, 5.869, 24.449], [9.152, 8.23, 14.318], [5.517, 2.307, 22.654], [6.51, 4.139, 19.106], [3.545, 9.46, 24.408], [0.076, 0.112, 19.185], [10.288, 5.988, 22.52], [7.571, 7.647, 23.234], [3.811, 2.093, 21.458], [7.822, 0.814, 18.841], [1.426, 0.877, 21.362], [6.616, 4.87, 25.423], [6.684, 2.334, 16.928], [0.336, 7.57, 23.704], [5.464, 9.911, 24.389], [4.554, 8.266, 20.978], [9.08, 7.706, 21.85], [7.378, 2.735, 23.49], [6.359, 5.975, 22.697], [10.224, 8.464, 18.355], [3.881, 7.263, 22.464], [1.956, 2.532, 23.324], [10.064, 0.737, 17.321], [2.708, 0.604, 23.152], [6.03, 7.939, 24.56], [0.943, 3.402, 16.766], [8.154, 0.711, 16.777], [5.426, 5.027, 15.05], [6.35, 0.324, 22.772], [4.59, 4.156, 23.426], [5.908, 6.914, 19.926], [3.478, 6.6, 24.952], [2.863, 4.139, 22.278], [2.466, 4.381, 18.745], [9.239, 7.516, 16.488], [8.513, 9.326, 23.851], [9.857, 0.86, 23.295], [8.22, 6.613, 18.07], [8.869, 2.456, 25.529], [2.82, 7.826, 17.08], [1.805, 5.695, 22.917], [4.425, 1.346, 23.976], [0.662, 3.486, 18.93], [6.442, 8.635, 21.805], [8.146, 0.984, 24.41], [5.244, 10.008, 19.696], [10.127, 9.396, 22.677], [8.271, 4.111, 24.625], [0.628, 5.925, 17.809], [1.231, 3.827, 20.998], [9.447, 10.096, 20.835], [2.428, 7.727, 23.707], [1.423, 9.659, 23.456], [3.096, 0.744, 20.042], [4.323, 4.16, 18.896], [1.717, 1.529, 15.226], [7.7, 8.79, 19.511], [4.298, 2.071, 18.609], [4.289, 6.149, 15.791], [8.236, 9.257, 16.631], [7.338, 4.763, 16.686], [0.525, 8.526, 14.009], [4.502, 8.155, 15.302], [6.117, 8.577, 11.819], [6.897, 8.944, 14.495], [1.842, 9.628, 19.302], [1.52, 1.669, 18.933], [0.513, 6.887, 20.475], [0.591, 7.418, 15.619], [3.559, 8.021, 11.849], [7.792, 6.471, 11.904], [0.735, 5.12, 16.073], [9.37, 5.497, 15.799], [0.006, 10.503, 14.308], [9.161, 3.635, 18.132], [8.089, 0.869, 14.689], [4.956, 1.371, 16.896], [4.899, 5.676, 17.531], [6.18, 8.226, 17.949]]}, "run_times": ["melt and quench of 2 cells with the learned potential PET-MAD, 64 runs (168 atoms): 2,417 to 5,120 s each on 4 vCPUs (AMD EPYC, Intel Xeon).", "r²SCAN relaxation, 127 runs (168 atoms): 125 to 1,059 s each on 16 vCPUs (AMD EPYC, Intel Xeon).", "HSE06 single point, 4 runs (168 atoms): 414 to 1,059 s each on 16 vCPUs (AMD EPYC, Intel Xeon)."]}